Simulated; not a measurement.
{"material": "Tb on CdZnTe₂(001)", "family": "semiconductors under one contact", "design": {"semiconductor": "CdZnTe2", "face": "(001)", "contact": "Tb"}, "name": "Tb on CdZnTe₂(001)", "semiconductor": "CdZnTe2", "semiconductor_face": "(001)", "contact": "Tb", "contact_structure": "hcp", "contact_space_group": "P6_3/mmc", "spin": "none, so any magnetic order is left out", "terminating_element": null, "segregated_element": null, "method": "Periodic cells of alternating semiconductor and contact, each with two interfaces and its own orientation of the contact, which takes the strain. The learned potential PET-MAD chose each cell's endings and arrangement. Our DFT code then relaxed all but the semiconductor's middle in r²SCAN (PAW, 480 eV). A barrier joins r²SCAN's Fermi level to the bulk's HSE06 band edges through the electrostatic potential in that middle, with spin–orbit coupling in the valence edge. It and the interface energy are means of the cell's two interfaces. The interface energy is against the bulk semiconductor and the strained contact, whose strain energy is the learned potential's, at the chemical potentials given, which are in the middle of any range that is left free, and against the pure element for any added atoms. That with no reservoir has each cell at the potentials that favour it least, of those that the two crystals allow with the difference between the two mixed elements held as given. A relaxation has settled once its forces are under 0.12 eV/Å and the next step promises under 0.03 eV, or once they are under 0.35 eV/Å and two steps have gained under 0.03 eV.", "check_against_measurements": {"summary": "The calculated electron barriers were compared with 84 published values, for cleanly laid metals and a few silicides on 16 semiconductors, and their difference between two semiconductors under one contact was 0.42 eV off (root mean square), or 0.38 eV without two partly finished cases. Diamond, SiC, GaN and ZnO were then set aside, as their barriers had been 0.6 to 1.2 eV off in separate checks of changing the contact, and on the other eleven it was 0.30 eV off, against 0.58 eV for predicting none, with barriers that were 0.16 eV too low on average, and nearly 0.4 eV on ZnS, ZnTe and CdTe. The difference between two contacts on one III–V crystal was worse than predicting none, and so was that between two nitrides or other such compounds on Si or Ge. On Ge, counting a later comparison, six of the seven contacts that were calculated under 0.35 eV measure 0.49 to 0.60. The ordered alloys, InAs, GaSb, AlSb, AlP, BP, BAs, BeTe, CdSe, the polar faces of CdS, compound contacts on any of these but Si and Ge, hole barriers, interface energies and the effect of changing the face are unchecked.", "properties": {"electron barrier": {"bar": "missed, with an error in a change of 0.42 eV, against a bar of 0.40 and 1.50 for predicting no change, once two partly finished cases are counted", "least_change_taken_as_resolved": "0.45 eV"}}, "failed": {"a barrier's change between two contacts on one III–V crystal": "an error in a change of 0.22 eV, against a bar of 0.40 and 0.17 for predicting no change", "a barrier's change between two nitrides or other such compounds on Si or Ge": "an error in a change of 0.36 eV, against a bar of 0.40 and 0.26 for predicting no change"}}, "known_limit": "Where our DFT code holds a lanthanide's 4f shell in the core, it uses pslibrary's PAW files with an added f projector. That projector was set by agreement with VASP, so a repeat in VASP isn't wholly independent.", "notes": ["the 4f electrons of Tb are held in the core, as for a trivalent atom", "every interface is clean and at 0 K; the search lets the outer 3 to 4 Å of each crystal mix, which for a reactive metal can take up most or all of the contact, as that may be only 11 Å thick", "the search is short and can miss the lowest arrangement, and the barriers have no image lowering or band bending", "the k-mesh is shifted to leave out the zone's centre, so states at a band's very edge aren't sampled; a negative barrier means that the Fermi level lies in the band, and its size is rough", "VASP supplied the band edges' small steps from the k-mesh to the true extrema, and the spin–orbit shift", "the learned potential was given Y in place of Tb", "the two mixed elements' chemical potentials differ as the energies of formation of CdTe and ZnTe do, or as nearly as the contact allows", "CdZnTe₂ is an ordered crystal, which stands for the alloy with equal parts", "a parent compound's calculated gap is 0.2 to 0.4 eV too narrow, so this crystal's is probably narrower than the real alloy's"], "caution": "Some of these results are doubtful; see the notes after them.", "electron_barrier_eV": 0.09, "hole_barrier_eV": 1.39, "hse06_band_gap_eV": 1.48, "interface_energy_J_per_m2": -2.04, "interface_energy_with_no_reservoir_J_per_m2": -1.63, "values_are": "means over the cells", "cells_without_a_result": 0, "barrier_standard_error_eV": 0.17, "barrier_standard_error_is": "from the difference between a cell's two interfaces", "chemical_potentials_against_the_elements_eV": {"Cd": -0.56, "Zn": -0.56, "Te": -0.56, "Tb": 0.0}, "cells": [{"contact_face": "(0001)", "contact_strains_percent": [3.8, -0.1], "area_angstrom2": 59.9, "formula": "Cd12Tb27Te31Zn12", "electron_barrier_eV": 0.14, "hole_barrier_eV": 1.34, "interface_energy_J_per_m2": -2.08, "rough_electron_barriers_at_the_semiconductors_upper_and_lower_faces_from_the_field_in_its_middle_eV": [-0.01, 0.28], "k_mesh": [4, 4, 1], "largest_force_eV_per_angstrom": 0.073, "relaxation_settled": true, "thickest_mixed_layer_angstrom": 4.1, "contact_atoms": 27, "contact_atoms_over_3.6_angstrom_from_the_semiconductors": 10, "structure_from_the_learned_potential": {"lattice_angstrom": [[4.468, 4.468, 0.0], [-8.936, 4.468, 0.0], [-2.5, -2.021, 43.428]], "species": ["Tb", "Tb", "Tb", "Tb", "Tb", "Te", "Cd", "Te", "Te", "Tb", "Tb", "Tb", "Te", "Te", "Cd", "Te", "Te", "Te", "Cd", "Zn", "Zn", "Zn", "Te", "Te", "Te", "Cd", "Cd", "Cd", "Te", "Te", "Te", "Zn", "Zn", "Zn", "Te", "Te", "Te", "Cd", "Cd", "Cd", "Te", "Te", "Te", "Zn", "Zn", "Zn", "Te", "Te", "Te", "Cd", "Cd", "Cd", "Te", "Te", "Te", "Zn", "Tb", "Zn", "Tb", "Te", "Zn", "Te", "Tb", "Tb", "Te", "Te", "Te", "Tb", "Tb", "Tb", "Tb", "Tb", "Tb", "Tb", "Tb", "Tb", "Tb", "Tb", "Tb", "Tb", "Tb", "Tb"], "cartesian_positions_angstrom": [[-2.661, 3.376, -17.338], [-1.685, 6.818, -17.335], [-5.353, 6.028, -17.058], [0.909, 4.283, -17.038], [-0.045, 0.718, -16.775], [-3.423, 7.324, -15.032], [-1.33, 4.805, -14.821], [-2.43, 1.764, -14.729], [1.741, 2.343, -14.702], [-4.725, 6.588, -12.44], [-4.511, 2.347, -12.394], [-0.276, 2.025, -12.42], [-2.297, 4.584, -12.026], [-6.792, 4.367, -11.848], [1.975, 4.297, -11.6], [0.014, 2.271, -9.432], [-4.062, 2.185, -9.313], [-4.852, 6.73, -9.287], [-2.216, 7.412, -9.36], [-4.414, 4.52, -7.829], [-0.06, 0.147, -7.873], [0.005, 4.392, -7.868], [-6.702, 4.468, -6.376], [2.234, 4.468, -6.376], [-2.234, 4.468, -6.376], [-2.234, 6.702, -4.653], [-6.702, 6.702, -4.653], [-2.234, 2.234, -4.653], [-4.468, 2.234, -2.929], [-4.468, 6.702, -2.929], [0.0, 2.234, -2.929], [-4.468, 4.468, -1.464], [0.0, 0.0, -1.464], [0.0, 4.468, -1.464], [-6.702, 4.468, 0.0], [2.234, 4.468, 0.0], [-2.234, 4.468, 0.0], [-2.234, 6.702, 1.724], [-6.702, 6.702, 1.724], [-2.234, 2.234, 1.724], [-4.468, 2.234, 3.447], [-4.468, 6.702, 3.447], [0.0, 2.234, 3.447], [-4.468, 4.468, 4.912], [0.0, 0.0, 4.912], [0.0, 4.468, 4.912], [-6.702, 4.468, 6.376], [2.234, 4.468, 6.376], [-2.234, 4.468, 6.376], [-2.206, 6.68, 8.072], [-6.792, 6.692, 8.025], [-2.132, 2.243, 8.092], [-4.427, 2.256, 9.786], [-4.59, 6.928, 9.876], [0.116, 2.297, 9.975], [0.232, 4.619, 11.551], [-2.205, 6.99, 11.713], [0.08, 0.175, 11.879], [-6.616, 6.745, 12.214], [-2.27, 4.156, 12.352], [2.277, 5.117, 12.925], [-5.539, 3.562, 14.213], [-0.503, 4.866, 14.68], [-4.11, 8.721, 14.706], [1.928, 2.72, 15.285], [-1.882, 2.037, 15.457], [-3.369, 5.808, 15.749], [-5.84, 3.297, 17.354], [0.362, 1.596, 17.804], [1.369, 5.017, 17.844], [-2.179, 4.172, 17.937], [-4.984, 6.963, 17.941], [-1.542, 2.128, 20.689], [1.934, 3.103, 20.712], [-4.293, 4.888, 20.64], [-0.673, 5.84, 20.573], [-3.333, 8.464, 20.57], [1.393, 5.15, 23.556], [0.505, 1.601, 23.616], [-5.833, 3.386, 23.417], [-2.175, 4.23, 23.39], [-4.91, 6.991, 23.528]]}, "structure_relaxed_in_r2scan": {"lattice_angstrom": [[4.468, 4.468, 0.0], [-8.936, 4.468, 0.0], [-2.481, -1.944, 43.441]], "species": ["Tb", "Tb", "Tb", "Tb", "Tb", "Te", "Cd", "Te", "Te", "Tb", "Tb", "Tb", "Te", "Te", "Cd", "Te", "Te", "Te", "Cd", "Zn", "Zn", "Zn", "Te", "Te", "Te", "Cd", "Cd", "Cd", "Te", "Te", "Te", "Zn", "Zn", "Zn", "Te", "Te", "Te", "Cd", "Cd", "Cd", "Te", "Te", "Te", "Zn", "Zn", "Zn", "Te", "Te", "Te", "Cd", "Cd", "Cd", "Te", "Te", "Te", "Zn", "Tb", "Zn", "Tb", "Te", "Zn", "Te", "Tb", "Tb", "Te", "Te", "Te", "Tb", "Tb", "Tb", "Tb", "Tb", "Tb", "Tb", "Tb", "Tb", "Tb", "Tb", "Tb", "Tb", "Tb", "Tb"], "cartesian_positions_angstrom": [[-2.579, 3.382, -17.402], [-1.636, 6.809, -17.446], [-5.327, 6.002, -17.143], [0.913, 4.27, -17.159], [0.015, 0.687, -16.83], [-3.352, 7.222, -15.088], [-1.215, 4.711, -14.858], [-2.508, 1.749, -14.779], [1.76, 2.327, -14.761], [-4.702, 6.695, -12.467], [-4.555, 2.311, -12.383], [-0.278, 2.083, -12.489], [-2.345, 4.578, -12.064], [-6.777, 4.438, -11.934], [1.996, 4.389, -11.548], [-0.02, 2.254, -9.432], [-4.078, 2.188, -9.299], [-4.862, 6.707, -9.272], [-2.24, 7.296, -9.58], [-4.43, 4.487, -7.838], [-0.048, 0.124, -7.889], [-0.006, 4.374, -7.894], [-6.702, 4.468, -6.376], [2.234, 4.468, -6.376], [-2.234, 4.468, -6.376], [-2.234, 6.702, -4.653], [-6.702, 6.702, -4.653], [-2.234, 2.234, -4.653], [-4.468, 2.234, -2.929], [-4.468, 6.702, -2.929], [0.0, 2.234, -2.929], [-4.468, 4.468, -1.464], [0.0, 0.0, -1.464], [0.0, 4.468, -1.464], [-6.702, 4.468, 0.0], [2.234, 4.468, 0.0], [-2.234, 4.468, 0.0], [-2.234, 6.702, 1.724], [-6.702, 6.702, 1.724], [-2.234, 2.234, 1.724], [-4.468, 2.234, 3.447], [-4.468, 6.702, 3.447], [0.0, 2.234, 3.447], [-4.468, 4.468, 4.912], [0.0, 0.0, 4.912], [0.0, 4.468, 4.912], [-6.702, 4.468, 6.376], [2.234, 4.468, 6.376], [-2.234, 4.468, 6.376], [-2.204, 6.676, 8.104], [-6.812, 6.688, 8.032], [-2.164, 2.242, 8.145], [-4.471, 2.348, 9.857], [-4.593, 7.002, 9.801], [0.118, 2.336, 9.945], [0.248, 4.652, 11.532], [-2.351, 6.914, 11.759], [0.179, 0.252, 11.932], [-6.571, 6.919, 12.198], [-2.227, 4.031, 12.365], [2.368, 5.385, 12.832], [-5.538, 3.384, 14.24], [-0.479, 4.75, 14.698], [-4.126, 8.675, 14.673], [1.943, 2.676, 15.252], [-1.937, 2.01, 15.538], [-3.398, 5.715, 15.818], [-5.83, 3.23, 17.357], [0.326, 1.632, 17.758], [1.416, 4.953, 17.909], [-2.165, 4.141, 18.058], [-5.005, 6.887, 18.01], [-1.493, 2.09, 20.732], [1.915, 3.063, 20.709], [-4.258, 4.901, 20.737], [-0.637, 5.888, 20.617], [-3.314, 8.461, 20.564], [1.417, 5.127, 23.505], [0.556, 1.609, 23.572], [-5.85, 3.385, 23.394], [-2.165, 4.231, 23.327], [-4.921, 7.045, 23.476]]}}, {"contact_face": "(0001)", "contact_strains_percent": [-0.1, -3.9], "area_angstrom2": 99.8, "formula": "Cd20Tb52Te47Zn20", "electron_barrier_eV": 0.03, "hole_barrier_eV": 1.44, "interface_energy_J_per_m2": -2.01, "rough_electron_barriers_at_the_semiconductors_upper_and_lower_faces_from_the_field_in_its_middle_eV": [0.35, -0.28], "depth_of_the_deepest_atom_whose_bonding_differs_from_the_bulks_angstrom": 4.9, "k_mesh": [4, 2, 1], "largest_force_eV_per_angstrom": 0.045, "relaxation_settled": true, "thickest_mixed_layer_angstrom": 6.1, "contact_atoms": 52, "contact_atoms_over_3.6_angstrom_from_the_semiconductors": 18, "structure_from_the_learned_potential": {"lattice_angstrom": [[4.468, 4.468, 0.0], [-13.403, 8.936, 0.0], [-3.482, 6.004, 44.612]], "species": ["Tb", "Tb", "Tb", "Tb", "Tb", "Tb", "Tb", "Tb", "Tb", "Te", "Te", "Te", "Te", "Te", "Tb", "Tb", "Tb", "Tb", "Cd", "Te", "Te", "Cd", "Tb", "Cd", "Cd", "Cd", "Tb", "Te", "Te", "Te", "Te", "Te", "Zn", "Zn", "Zn", "Zn", "Zn", "Te", "Te", "Te", "Te", "Te", "Cd", "Cd", "Cd", "Cd", "Cd", "Te", "Te", "Te", "Te", "Te", "Zn", "Zn", "Zn", "Zn", "Zn", "Te", "Te", "Te", "Te", "Te", "Cd", "Cd", "Cd", "Cd", "Cd", "Te", "Te", "Te", "Te", "Te", "Zn", "Zn", "Zn", "Zn", "Zn", "Te", "Te", "Te", "Te", "Te", "Cd", "Cd", "Cd", "Cd", "Cd", "Te", "Te", "Te", "Te", "Te", "Zn", "Zn", "Zn", "Zn", "Tb", "Tb", "Tb", "Tb", "Tb", "Te", "Tb", "Tb", "Tb", "Tb", "Tb", "Te", "Te", "Te", "Te", "Zn", "Tb", "Tb", "Tb", "Tb", "Tb", "Tb", "Tb", "Tb", "Tb", "Tb", "Tb", "Tb", "Tb", "Tb", "Tb", "Tb", "Tb", "Tb", "Tb", "Tb", "Tb", "Tb", "Tb", "Tb", "Tb", "Tb", "Tb"], "cartesian_positions_angstrom": [[-10.408, 8.411, -18.278], [-2.052, 4.522, -18.238], [-4.476, 7.132, -18.002], [1.615, 5.543, -18.011], [-9.34, 12.011, -17.992], [-0.938, 7.836, -17.959], [-6.936, 9.56, -17.885], [0.491, 2.032, -17.828], [-7.752, 5.938, -17.808], [-9.326, 9.757, -15.761], [-0.554, 5.481, -15.62], [-5.287, 5.362, -15.557], [3.632, 5.063, -15.386], [-4.971, 9.686, -15.213], [-2.74, 3.074, -15.075], [-7.305, 11.976, -14.946], [-2.88, 7.328, -14.593], [-7.355, 7.789, -14.249], [-6.074, 5.187, -12.573], [-10.264, 8.342, -12.507], [-3.079, 4.663, -12.554], [-7.824, 10.145, -12.133], [-4.709, 9.898, -12.081], [-2.456, 7.3, -11.245], [-6.674, 7.57, -11.125], [-2.282, 2.85, -10.558], [-11.134, 8.762, -9.667], [-8.999, 11.162, -9.482], [0.184, 2.204, -9.448], [-0.223, 6.666, -9.364], [-4.536, 6.775, -9.31], [-8.895, 6.68, -9.246], [-8.78, 9.048, -7.812], [-4.494, 4.446, -7.859], [-4.445, 8.888, -7.768], [-0.154, 0.059, -7.851], [0.002, 4.459, -7.834], [-11.169, 8.936, -6.376], [-2.234, 8.936, -6.376], [-6.702, 8.936, -6.376], [2.234, 4.468, -6.376], [-2.234, 4.468, -6.376], [-6.702, 11.169, -4.653], [-2.234, 6.702, -4.653], [-6.702, 6.702, -4.653], [-11.169, 11.169, -4.653], [-2.234, 2.234, -4.653], [-8.936, 6.702, -2.929], [0.0, 6.702, -2.929], [-4.468, 6.702, -2.929], [-8.936, 11.169, -2.929], [0.0, 2.234, -2.929], [-8.936, 8.936, -1.464], [-4.468, 4.468, -1.464], [-4.468, 8.936, -1.464], [0.0, 0.0, -1.464], [0.0, 4.468, -1.464], [-11.169, 8.936, 0.0], [-2.234, 8.936, 0.0], [-6.702, 8.936, 0.0], [2.234, 4.468, 0.0], [-2.234, 4.468, 0.0], [-6.702, 11.169, 1.724], [-2.234, 6.702, 1.724], [-6.702, 6.702, 1.724], [-11.169, 11.169, 1.724], [-2.234, 2.234, 1.724], [-8.936, 6.702, 3.447], [0.0, 6.702, 3.447], [-4.468, 6.702, 3.447], [-8.936, 11.169, 3.447], [0.0, 2.234, 3.447], [-8.936, 8.936, 4.912], [-4.468, 4.468, 4.912], [-4.468, 8.936, 4.912], [0.0, 0.0, 4.912], [0.0, 4.468, 4.912], [-11.169, 8.936, 6.376], [-2.234, 8.936, 6.376], [-6.702, 8.936, 6.376], [2.234, 4.468, 6.376], [-2.234, 4.468, 6.376], [-6.672, 11.175, 8.089], [-2.355, 6.698, 8.03], [-6.712, 6.699, 8.08], [-11.032, 11.174, 8.045], [-2.212, 2.231, 8.173], [-0.208, 6.686, 9.793], [0.224, 2.201, 9.819], [-8.926, 6.688, 9.956], [-4.526, 6.686, 9.957], [-8.868, 11.183, 9.982], [-6.662, 11.195, 11.937], [-6.691, 6.696, 11.961], [2.267, 2.245, 11.945], [-2.232, 6.634, 11.954], [0.018, 4.455, 12.043], [-4.491, 4.402, 12.108], [-8.89, 8.931, 12.157], [-4.455, 8.915, 12.166], [0.028, 0.045, 12.236], [-2.242, 2.246, 12.264], [-2.27, 6.688, 14.702], [-6.68, 6.646, 14.722], [-6.76, 11.238, 14.719], [-11.146, 11.157, 14.736], [-2.007, 1.986, 15.13], [-8.864, 8.933, 15.298], [-0.026, 4.464, 15.3], [-4.534, 8.888, 15.316], [-4.356, 4.401, 15.301], [-8.825, 13.328, 15.374], [-9.218, 11.493, 17.735], [-4.418, 6.592, 17.799], [-6.822, 9.016, 17.817], [0.457, 1.611, 17.866], [-2.005, 4.216, 17.908], [-10.479, 8.172, 17.931], [-0.856, 7.506, 18.003], [-7.875, 5.622, 18.031], [1.646, 4.976, 18.063], [-6.381, 7.063, 20.817], [-2.944, 8.036, 20.8], [-8.872, 9.517, 20.738], [-5.431, 10.545, 20.785], [2.068, 3.005, 20.826], [-12.445, 8.55, 20.813], [-0.415, 5.528, 20.851], [-1.445, 2.107, 20.839], [-3.959, 4.593, 20.78], [-7.887, 5.583, 23.748], [-4.363, 6.615, 23.782], [-10.401, 8.092, 23.677], [-6.929, 9.014, 23.64], [0.559, 1.692, 23.808], [-9.334, 11.511, 23.798], [-1.986, 4.048, 23.662], [1.622, 5.054, 23.759], [-0.95, 7.593, 23.738]]}, "structure_relaxed_in_r2scan": {"lattice_angstrom": [[4.468, 4.468, 0.0], [-13.403, 8.936, 0.0], [-3.571, 5.95, 44.545]], "species": ["Tb", "Tb", "Tb", "Tb", "Tb", "Tb", "Tb", "Tb", "Tb", "Te", "Te", "Te", "Te", "Te", "Tb", "Tb", "Tb", "Tb", "Cd", "Te", "Te", "Cd", "Tb", "Cd", "Cd", "Cd", "Tb", "Te", "Te", "Te", "Te", "Te", "Zn", "Zn", "Zn", "Zn", "Zn", "Te", "Te", "Te", "Te", "Te", "Cd", "Cd", "Cd", "Cd", "Cd", "Te", "Te", "Te", "Te", "Te", "Zn", "Zn", "Zn", "Zn", "Zn", "Te", "Te", "Te", "Te", "Te", "Cd", "Cd", "Cd", "Cd", "Cd", "Te", "Te", "Te", "Te", "Te", "Zn", "Zn", "Zn", "Zn", "Zn", "Te", "Te", "Te", "Te", "Te", "Cd", "Cd", "Cd", "Cd", "Cd", "Te", "Te", "Te", "Te", "Te", "Zn", "Zn", "Zn", "Zn", "Tb", "Tb", "Tb", "Tb", "Tb", "Te", "Tb", "Tb", "Tb", "Tb", "Tb", "Te", "Te", "Te", "Te", "Zn", "Tb", "Tb", "Tb", "Tb", "Tb", "Tb", "Tb", "Tb", "Tb", "Tb", "Tb", "Tb", "Tb", "Tb", "Tb", "Tb", "Tb", "Tb", "Tb", "Tb", "Tb", "Tb", "Tb", "Tb", "Tb", "Tb", "Tb"], "cartesian_positions_angstrom": [[-10.459, 8.381, -18.399], [-2.029, 4.493, -18.321], [-4.48, 7.109, -17.928], [1.66, 5.623, -18.044], [-9.361, 12.02, -18.036], [-0.903, 7.866, -17.954], [-6.954, 9.545, -17.943], [0.493, 2.027, -17.79], [-7.753, 5.936, -17.834], [-9.35, 9.69, -15.857], [-0.601, 5.523, -15.646], [-5.379, 5.36, -15.522], [3.553, 4.989, -15.438], [-5.008, 9.699, -15.294], [-2.718, 3.112, -15.168], [-7.335, 11.983, -15.006], [-2.93, 7.291, -14.591], [-7.379, 7.758, -14.338], [-6.169, 5.126, -12.596], [-10.296, 8.432, -12.544], [-3.163, 4.61, -12.54], [-7.891, 10.168, -12.262], [-4.792, 10.019, -12.141], [-2.537, 7.242, -11.29], [-6.595, 7.594, -11.271], [-2.275, 2.828, -10.562], [-11.075, 8.761, -9.708], [-8.919, 11.149, -9.521], [0.192, 2.224, -9.447], [-0.224, 6.666, -9.368], [-4.563, 6.737, -9.303], [-8.813, 6.676, -9.27], [-8.779, 9.004, -7.832], [-4.493, 4.453, -7.886], [-4.449, 8.877, -7.813], [-0.147, 0.062, -7.877], [-0.0, 4.459, -7.864], [-11.169, 8.936, -6.376], [-2.234, 8.936, -6.376], [-6.702, 8.936, -6.376], [2.234, 4.468, -6.376], [-2.234, 4.468, -6.376], [-6.702, 11.169, -4.653], [-2.234, 6.702, -4.653], [-6.702, 6.702, -4.653], [-11.169, 11.169, -4.653], [-2.234, 2.234, -4.653], [-8.936, 6.702, -2.929], [0.0, 6.702, -2.929], [-4.468, 6.702, -2.929], [-8.936, 11.169, -2.929], [0.0, 2.234, -2.929], [-8.936, 8.936, -1.464], [-4.468, 4.468, -1.464], [-4.468, 8.936, -1.464], [0.0, 0.0, -1.464], [0.0, 4.468, -1.464], [-11.169, 8.936, 0.0], [-2.234, 8.936, 0.0], [-6.702, 8.936, 0.0], [2.234, 4.468, 0.0], [-2.234, 4.468, 0.0], [-6.702, 11.169, 1.724], [-2.234, 6.702, 1.724], [-6.702, 6.702, 1.724], [-11.169, 11.169, 1.724], [-2.234, 2.234, 1.724], [-8.936, 6.702, 3.447], [0.0, 6.702, 3.447], [-4.468, 6.702, 3.447], [-8.936, 11.169, 3.447], [0.0, 2.234, 3.447], [-8.936, 8.936, 4.912], [-4.468, 4.468, 4.912], [-4.468, 8.936, 4.912], [0.0, 0.0, 4.912], [0.0, 4.468, 4.912], [-11.169, 8.936, 6.376], [-2.234, 8.936, 6.376], [-6.702, 8.936, 6.376], [2.234, 4.468, 6.376], [-2.234, 4.468, 6.376], [-6.677, 11.174, 8.113], [-2.371, 6.698, 8.063], [-6.725, 6.7, 8.101], [-11.024, 11.17, 8.083], [-2.213, 2.232, 8.198], [-0.199, 6.682, 9.8], [0.216, 2.232, 9.84], [-8.923, 6.703, 9.959], [-4.546, 6.71, 9.961], [-8.846, 11.197, 9.997], [-6.68, 11.203, 11.995], [-6.694, 6.741, 11.995], [2.284, 2.221, 12.061], [-2.252, 6.659, 12.043], [0.019, 4.476, 12.116], [-4.494, 4.425, 12.133], [-8.894, 8.938, 12.195], [-4.446, 8.944, 12.194], [-0.028, 0.052, 12.287], [-2.242, 2.298, 12.304], [-2.314, 6.684, 14.739], [-6.697, 6.654, 14.72], [-6.688, 11.253, 14.76], [-11.059, 11.188, 14.835], [-2.014, 1.916, 15.175], [-8.808, 8.987, 15.357], [-0.054, 4.444, 15.374], [-4.51, 8.875, 15.378], [-4.406, 4.418, 15.335], [-8.799, 13.362, 15.412], [-9.13, 11.528, 17.764], [-4.432, 6.58, 17.801], [-6.769, 9.023, 17.863], [0.423, 1.635, 17.913], [-2.016, 4.199, 17.962], [-10.456, 8.256, 17.953], [-0.828, 7.439, 17.967], [-7.817, 5.66, 18.078], [1.668, 4.965, 18.165], [-6.361, 7.03, 20.86], [-2.978, 7.986, 20.742], [-8.832, 9.504, 20.673], [-5.412, 10.547, 20.796], [2.07, 2.884, 20.842], [-12.517, 8.518, 20.787], [-0.419, 5.507, 20.84], [-1.437, 2.061, 20.854], [-4.021, 4.583, 20.687], [-7.897, 5.553, 23.682], [-4.329, 6.621, 23.78], [-10.415, 8.15, 23.585], [-6.973, 9.008, 23.534], [0.522, 1.688, 23.844], [-9.298, 11.515, 23.801], [-2.065, 4.002, 23.51], [1.607, 5.006, 23.655], [-0.967, 7.622, 23.614]]}}], "notes_on_the_results": {"notes": ["in cells 1 and 2 the two interfaces together are rich in the semiconductor's anions, as the search could choose among a face's endings and add atoms; a real contact with fewer to draw on could have another barrier", "at electron barriers under 0.16 eV the Fermi level is inside r²SCAN's own conduction band, whose electrons may hold the barrier up", "in all of its cells the two crystals have mixed, so the interface isn't abrupt: the barrier there is that of the mixed layer found, and not of the contact's own crystal and face, and the interface energy includes the heat of that reaction, as far as this thin cell and short search let it go", "the search could add or remove atoms at the chemical potentials given, as if from a reservoir, and the interface energy includes what that gained; had the two crystals been their only source, with pure elements left over or the alloy's proportions shifted, the same cells would give −1.63 J/m², or less if those elements reacted in turn", "along (001) this ordered alloy is a stack of pure planes, and the search tried only three of each face's four endings, so which parent compound's layer meets the contact, and a surplus of up to a plane, may come from that limit or from only a slight preference"]}, "run_times": ["structure search with the learned potential PET-MAD, 2 runs (82 to 139 atoms): 283 to 819 s each on 16 vCPUs (AMD EPYC, Intel Xeon).", "r²SCAN relaxation in our DFT code, 2 runs (82 to 139 atoms): 111 to 330 s each on 16 vCPUs (AMD EPYC).", "r²SCAN single point in our DFT code (82 atoms): 835 s on 16 vCPUs (Intel Xeon).", "r²SCAN single point in our DFT code (139 atoms): 199 s on 60 vCPUs (AMD EPYC)."]}